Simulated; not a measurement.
{"formula": "NaHgI", "space_group": "I4/mmm", "property": "band gap", "method": {"name": "HSE06, without phonons or spin–orbit coupling, but for the values that name the coupling", "program": "dft", "known_error": "In our tests HSE06 closed several narrow gaps, of up to 0.3 eV, and an optical one of 0.75 eV. A zero can also be false where the real crystal has a lower symmetry."}, "notes": ["The calculation keeps the crystal's symmetry, so it could miss a gap that needs orbitals or charges to order, or atoms to pair."], "caution": "The crystal's structure or ground state is in some doubt; see the notes after the results.", "values": {"band_gap_eV": 0.0, "band_gap_with_spin_orbit_eV": 0.0}, "structure": {"cell": {"a": 4.418, "c": 19.352}, "sites": [["Na", "4e", 0, 0, 0.1673], ["Hg", "4c", 0, 0.5, 0], ["I", "4e", 0, 0, 0.3332]], "relaxed_in": "r²SCAN+rVV10", "starting_structure": "a calculated one from the Alexandria database"}, "ground_state": {"method": "r²SCAN+rVV10", "program": "dft", "energy_above_hull_meV_per_atom": 103, "band_gap_eV": 0.0, "band_gap_with_spin_orbit_eV": 0.0, "magnetic_order": "none"}, "notes_on_the_results": {"notes": ["When HSE06 is made self-consistent with spin–orbit coupling, there is still no gap.", "The remaining notes are on the crystal's structure and ground state.", "The crystal's relaxation moved far from the starting structure.", "The crystal's relaxation began in space group C2/m with 6 atoms in the primitive cell, and ended within 0.03 Å of the higher symmetry of space group I4/mmm."]}, "run_times": {"this_property": ["HSE06 single point with band energies (6 atoms, 75 k-points, bands at 6 k-points): 24 s on 16 vCPUs (Intel Xeon).", "r²SCAN+SOC single point with band energies (6 atoms, 144 k-points, with a search for the band edges over many further k-points): 30 s on 16 vCPUs (Intel Xeon).", "HSE06+SOC single point with band energies (6 atoms, 75 k-points, bands at 3 k-points): 3.0 min on 16 vCPUs (Intel Xeon).", "r²SCAN single point, 2 runs (6 atoms): 8 s (48 k-points) and 53 s (484 k-points) on 4 vCPUs (Intel Xeon).", "r²SCAN single point with band energies (6 atoms, 243 k-points, bands at 338 k-points): 8 s on 16 vCPUs (AMD EPYC).", "Together these used 69 vCPU-minutes."]}}